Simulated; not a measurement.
{"formula": "RbAg2PSe2S2", "space_group": "C2", "property": "relaxed structure and formation energy", "method": {"name": "r²SCAN+rVV10", "program": "dft"}, "notes": ["The hull is built from a list of measured and predicted phases of these elements, in the same method. Most of those were relaxed by a learned potential and then loosely by DFT, which in a few left the potential's cell as it was.", "In our tests the cohesive energies of 22 transition metals missed by 0.4 eV per atom on average, and a compound carries its elements' errors in proportion.", "Our list of phases has no other structure of this formula, so none was compared.", "r²SCAN+rVV10 puts Cu's and Ag's filled d levels too high, so such a compound's gap is typically 0.6 to 1.1 eV too narrow, and can close."], "caution": "Some of these results are doubtful; see the notes after them.", "values": {"formation_energy_eV_per_atom": -0.524, "energy_above_hull_meV_per_atom": 8, "cohesive_energy_eV_per_atom": 3.31, "band_gap_eV": 1.23, "gap_is_direct": false, "least_direct_gap_eV": 1.36, "density_g_per_cm3": 4.77, "volume_Å3_per_atom": 24.12, "magnetic_order": "none", "dimensions_of_bonding": 3, "is_polar": true, "nearest_neighbours_Å": {"P–S": 2.06, "P–Se": 2.22, "Ag–S": 2.49, "Rb–S": 3.31}, "neighbours": {"Rb": "4 S (2 at 3.31 and 2 at 3.49 Å) and 4 Se (2 at 3.39 and 2 at 3.50 Å)", "Ag": "2 S at 2.49 and 2.76 Å, 2 Se at 2.59 and 2.98 Å and 1 Ag at 3.19 Å [AgS₂Se₂, with angles of 87 to 159°]", "P": "2 S at 2.06 Å and 2 Se at 2.22 Å", "Se": "1 P at 2.22 Å, 2 Ag at 2.59 and 2.98 Å and 2 Rb at 3.39 and 3.50 Å", "S": "1 P at 2.06 Å, 2 Ag at 2.49 and 2.76 Å and 2 Rb at 3.31 and 3.49 Å"}, "shortest_distances_of_other_pairs_Å": {"Rb–Ag": 3.75}, "lowest_mixture_of_other_formulas": [{"formula": "Ag7PSe6", "space_group": "P2_13", "share_of_atoms": 0.454, "formation_energy_eV_per_atom": -0.146, "structure_is_from": "the Materials Project"}, {"formula": "Rb2P2S6", "space_group": "Immm", "share_of_atoms": 0.255, "formation_energy_eV_per_atom": -0.821, "structure_is_from": "the Materials Project"}, {"formula": "Rb4P2S6", "space_group": "P2_1/c", "share_of_atoms": 0.194, "formation_energy_eV_per_atom": -1.127, "structure_is_from": "the Materials Project"}, {"formula": "RbAgPSe3", "space_group": "P2_1/c", "share_of_atoms": 0.056, "formation_energy_eV_per_atom": -0.593, "structure_is_by_analogy": true}, {"formula": "AgSe2", "space_group": "Pa-3", "share_of_atoms": 0.042, "formation_energy_eV_per_atom": -0.088, "structure_is_by_analogy": true}], "energy_above_that_mixture_meV_per_atom": 8}, "structure": {"cell": {"a": 10.39, "b": 6.723, "c": 6.894, "beta": 126.72}, "sites": [["Rb", "2a", 0, 0, 0], ["Ag", "4c", 0.309, 0.413, 0.3135], ["P", "2b", 0, 0.4192, 0.5], ["Se", "4c", 0.1155, 0.6073, 0.8292], ["S", "4c", 0.1686, 0.2477, 0.5126]], "relaxed_in": "r²SCAN+rVV10", "before_relaxation": {"source": "a calculated one from the Open Quantum Materials Database", "space_group": "C2", "cell": {"a": 10.972, "b": 6.858, "c": 6.859, "beta": 126.83}, "sites": [["Rb", "2a", 0, 0, 0], ["Ag", "4c", 0.2496, 0.4924, 0.2614], ["P", "2b", 0, 0.4725, 0.5], ["Se", "4c", 0.1416, 0.6677, 0.827], ["S", "4c", 0.1386, 0.3021, 0.4594]]}}, "notes_on_the_results": {"notes": ["DFT reaches this structure both by itself and after a learned potential has taken the relaxation's first steps. No distortion of lower symmetry was looked for, except any that an order of spins or orbitals brings, so the crystal may be unstable against one.", "The crystal's relaxation moved far from the starting structure.", "Through its 2 Se and 2 S, Ag shares corners with 4 Ag (Ag–S/Se–Ag 128 to 133°) and 4 P. Through its 2 Se and 2 S, P shares corners with 8 Ag. That count leaves out Rb.", "The formation energy is relative to bcc Rb, fcc Ag, black P (measured enthalpies usually start from red P or else from white P, which lies higher), trigonal Se and orthorhombic S₈.", "No moments survive from a start with parallel spins.", "The band gap is indirect, from the zone-boundary point k = (1, 0, 0) to Γ. The least direct gap lies at the zone-boundary point k = (1, 0, 0). Here k is in the reciprocal axes of the conventional cell."], "on_the_method": {"known_error": "On compounds with a large volume per atom in our tests, it missed measured formation enthalpies by 0.06 eV per atom and volumes by 1.7% on average. Its competing phases and elements may have used any of our builds. Put on one zero, their energies agreed within 0.13 meV per atom in nine of ten, but about one magnetic run in fifty ended in another state."}}, "run_times": {"relaxation_and_ground_state": ["The learned potential PET-MAD, first guess at the structure, which DFT may not use (8 atoms): 15 s on 4 vCPUs (Intel Xeon).", "r²SCAN+rVV10 single point, 3 runs (8 atoms): from 10 s (48 k-points, spin-polarised) to 24 s (6×6×6 k-mesh) on 4 vCPUs (Intel Xeon), summing to 45 s.", "r²SCAN+rVV10 relaxation, 2 runs (8 atoms, 11 steps): 18 s (3×3×3 k-mesh) and 53 s (48 k-points) on 4 vCPUs (Intel Xeon).", "r²SCAN+rVV10 single point with band energies (8 atoms, 48 k-points, bands at 116 k-points): 10 s on 16 vCPUs (Intel Xeon).", "r²SCAN+rVV10 single point with band energies (8 atoms, 48 k-points, bands at 22 k-points): 13 s on 4 vCPUs (Intel Xeon).", "Together these used 12 vCPU-minutes."]}}